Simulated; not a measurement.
{"formula": "NaCuCrTe3", "space_group": "P2_1/m", "property": "electric field gradients and quadrupole couplings", "method": {"name": "r²SCAN+rVV10", "program": "dft", "known_error": "In our tests on 74 crystals, none a known magnet or with a U, 83 quadrupole couplings lay typically 10% from the measured ones, but small ones can be far off, and in four salts with nearly degenerate d orbitals Fe's Mössbauer splittings were mostly 1.6 to 3 times too large."}, "notes": ["The gradients are for atoms at rest. Vzz is the tensor's principal value of largest size. A coupling is the size of eQVzz/h, for the isotope's tabulated quadrupole moment Q (Stone, IAEA, INDC(NDS)-0833, 2021). A site's number counts its element's sites in the structure's order.", "Spin–orbit coupling is left out, which can move the gradients at and beside Te. In our tests it moved some heavy elements' by next to nothing, and Bi's in Bi₂Se₃ by over half.", "The gradients are those of the magnetic state, whose order, uneven filling of the orbitals or slight distortion can give a site a gradient or an asymmetry that the structure's symmetry forbids. Where it makes a site's atoms differ, the largest is given. An NQR line leaves out the hyperfine field of that order, which would split it.", "The remaining notes are on the crystal's structure and ground state.", "r²SCAN+rVV10 can give a metal moments that are too large, or that the real one lacks, and can choose the wrong order."], "caution": "Some of these results are doubtful; see the notes after them.", "structure": {"cell": {"a": 8.466, "b": 3.922, "c": 9.576, "beta": 108.86}, "sites": [["Na", "2e", 0.2072, 0.25, 0.256], ["Cu", "2e", 0.0731, 0.25, 0.588], ["Cr", "2e", 0.6753, 0.25, 0.1572], ["Te", "2e", 0.1104, 0.25, 0.8663], ["Te", "2e", 0.5546, 0.25, 0.8545], ["Te", "2e", 0.7496, 0.25, 0.4591]], "relaxed_in": "r²SCAN+rVV10", "starting_structure": "a calculated one from the Alexandria database"}, "values": {"sites": {"Na": {"Vzz_1e21_V_per_m2": 0.23, "asymmetry": 0.27, "isotope": "23Na", "quadrupole_coupling_size_MHz": 0.585, "highest_NQR_line_MHz": 0.296}, "Cu": {"Vzz_1e21_V_per_m2": -2.08, "asymmetry": 0.98, "isotope": "63Cu", "quadrupole_coupling_size_MHz": 11.1, "highest_NQR_line_MHz": 6.36}, "Cr": {"Vzz_1e21_V_per_m2": 0.86, "asymmetry": 0.53, "isotope": "53Cr", "quadrupole_coupling_size_MHz": 3.12, "highest_NQR_line_MHz": 1.63}, "Te1": {"Vzz_1e21_V_per_m2": -8.05, "asymmetry": 0.63}, "Te2": {"Vzz_1e21_V_per_m2": -15.1, "asymmetry": 0.5}, "Te3": {"Vzz_1e21_V_per_m2": -19.4, "asymmetry": 0.13}}}, "ground_state": {"method": "r²SCAN+rVV10", "program": "dft", "energy_above_hull_meV_per_atom": 24, "magnetic_order": "ferromagnetic", "kind_of_order_is_decided_in_this_method": false}, "notes_on_the_results": {"notes": ["By Löwdin's projections, Cu's d orbitals hold 9.77 electrons, and dxy + dx²−y² − (dxz + dyz)/2 − dz² is −0.04, with z along the axis of Vzz. These counts move charge from anions to cations, so they compare only between sites with like neighbours, and to about 0.03 electron. A positive imbalance makes Vzz more positive, but uneven p orbitals, which aren't counted, often outweigh it.", "At Na, Cr, Te1, Te2 and Te3, a coarser mesh of k-points may change the gradient by up to a quarter, or by 0.04 × 10²¹ V/m² where it is small.", "Where the asymmetry is near 1, Vzz's sign and axis say little.", "The remaining notes are on the crystal's structure and ground state.", "The magnetic order is undecided, since the lowest states are too close to rank with confidence."]}, "run_times": {"this_property": ["r²SCAN+rVV10 single point with electric field gradients, 2 runs (12 atoms, spin-polarised): 1.8 min (320 k-points) and 4.2 min (630 k-points) on 16 vCPUs (Intel Xeon).", "r²SCAN+rVV10 single point (12 atoms, 320 k-points, spin-polarised): 95 s on 16 vCPUs (Intel Xeon).", "Together these used 2.0 vCPU-hours."]}}